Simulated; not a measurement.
{"formula": "CaP2N4", "space_group": "Cc", "property": "second-order optical susceptibility", "method": {"name": "r²SCAN perturbation theory to third order, for the electrons at low frequency with the ions held", "program": "The DFT code, with our own scripts for the figures over directions", "known_error": "In our tests on 17 crystals with gaps over 1.5 eV in r²SCAN, a main entry was typically 15% from the one measured with infrared light and at worst 3 times it, in NaNO₂, and small entries were far rougher."}, "notes": ["The response has local fields but no excitons, and keeps r²SCAN's own gap, which is about 4.1 eV on its k-mesh, though a mesh can miss the band edges.", "d is half of χ⁽²⁾, in Voigt's notation with x along a, y along b and z normal to both. Symmetry, and Kleinman's at low frequency, gives the entries that aren't listed, and all change sign in the inverted crystal.", "A powder's d is Kurtz and Perry's root mean square over orientations, which ignores phase matching. The largest d is a size, without its sign.", "The remaining notes are on the crystal's structure and ground state.", "The gap in r²SCAN is typically 20 to 30% too narrow, by our tests."], "caution": "The crystal's structure or ground state is in some doubt; see the notes after the results.", "values": {"powder_d_pm_per_V": 3.61, "largest_d_with_pump_and_harmonic_polarised_alike_pm_per_V": 5.1, "light_polarised_for_that_d": "at θ = 60° from z and φ = 180° from x", "d_pm_per_V": {"d31": -4.66, "d12": -2.97, "d33": 2.59, "d32": 1.5, "d11": 0.57, "d13": -0.28}, "refractive_indices_for_light_polarised": {"along b": 2.022, "at θ = 42° from z and φ = 180° from x": 2.045, "at θ = 48° from z and φ = 0° from x": 2.057}, "miller_ratio_pm_per_V": 0.114}, "structure": {"cell": {"a": 6.896, "b": 11.502, "c": 5.325, "beta": 129.46}, "sites": [["Ca", "4a", 0, 0.1299, 0], ["P", "4a", 0.0099, 0.4793, 0.1313], ["P", "4a", 0.3095, 0.1853, 0.7864], ["N", "4a", 0.0294, 0.2367, 0.591], ["N", "4a", 0.1848, 0.492, 0.0233], ["N", "4a", 0.2685, 0.0626, 0.9044], ["N", "4a", 0.3978, 0.1561, 0.5649]], "relaxed_in": "r²SCAN", "starting_structure": "a guess, made by putting other elements into another crystal's structure, and relaxing or resizing it with learned potentials"}, "ground_state": {"method": "r²SCAN", "program": "dft", "energy_above_hull_meV_per_atom": 77, "magnetic_order": "none"}, "notes_on_the_results": {"notes": ["Miller's ratio is the powder's d over the cube of the mean linear susceptibility. The run bounds its own numerical error at 0.01 pm/V in an entry of d.", "The remaining notes are on the crystal's structure and ground state.", "The crystal lies 77 meV per atom above another structure of this formula, one from our own calculations in space group Ama2."]}, "run_times": {"this_property": ["r²SCAN DFPT Raman tensors and χ⁽²⁾ with their ground state (14 atoms, 3×3×3 k-mesh, 4×4×4 k-mesh for the density and further k-points of its own for the field's response): 31 s on 16 vCPUs (AMD EPYC)."]}}